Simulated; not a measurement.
{"material": "amorphous In₃₇Sn₃₂Ga₃₁ oxide", "family": "amorphous oxide semiconductors", "design": {"base": "In", "second": "Sn", "second_percent": 32, "third": "Ga", "third_percent": 31, "fourth": null, "fourth_percent": 0}, "nominal_atomic_percent": {"Ga": 11.65, "In": 13.91, "O": 62.41, "Sn": 12.03}, "method": "One cell of this glass, which learned potentials quenched from the melt and DFT then relaxed. One cell's values scatter about the glass's. Springs kept the hot anions from pairing. So fast a quench leaves more disorder than a real glass has, and the composition may really crystallise or unmix. VASP then calculated the cells in r²SCAN+rVV10 at one k-point, without spin. A cell counts as relaxed if no force is over 0.15 eV/Å. A learned potential proposes how the ions follow a strain or a field, and directions in which it slides are pinned. That can leave one cell's modulus a fifth too high. The moduli are Voigt's averages, an upper bound. Neighbours are counted within 1.32 times the cation's usual distance to its three nearest anions, and their means are over the cations. The mean bond length averages each kind of bond's median. The formation energy is from the elements' crystals and molecules, whose runs had their own cutoff and k-meshes, with no correction. The electrons' responses are plain r²SCAN's. The spectrum is of independent electrons on a finer mesh, with the empty bands raised by HSE06's shift. Tauc's line is fitted where α is 30,000 to 200,000 per cm, and no gap is given where it ends well below the cells' lowest transitions. The index is at 633 nm, from ε∞ in a finite field, with that spectrum's dispersion.", "check_against_measurements": {"summary": "Against measurements on dense films and bulk glasses of oxides and oxynitrides, this method's mean error, and its root-mean-square error in a change, were: density 1% low and 5% (45 cases); Young's modulus 18% low and 21% (29 cases); index 1% high and 3% (34 cases); dielectric constant κ 3% low and 37% (76 cases); Tauc gap 13% low and 23% (31 cases, and 1 with no value). Over amorphous materials of all sorts, they were 1% high and 2% for 50 bond lengths, and 1% high and 13% for 53 coordination numbers. No formation energy or thermal conductivity was compared.", "properties": {"density": {"bar": "met", "least_change_taken_as_resolved": "12%"}, "Young's modulus": {"bar": "missed, with an error in a change of 21% (23% among films), against a bar of 11% and 64% for predicting no change", "least_change_taken_as_resolved": "26%"}, "refractive index": {"bar": "missed, with an error in a change of 4.1% among films, against a bar of 3.5% and 19% for predicting no change", "least_change_taken_as_resolved": "7%"}, "dielectric constant κ": {"bar": "missed, with an error in a change of 37% (45% among films), against a bar of 15% and 90% for predicting no change", "least_change_taken_as_resolved": "57%"}, "mean bond length": {"bar": "missed, with an error in a change of 2.7% among films, against a bar of 2% and 22% for predicting no change", "least_change_taken_as_resolved": "4%"}, "mean coordination number": {"bar": "missed, with an error in a change of 13% (15% among films), against a bar of 10% and 69% for predicting no change", "least_change_taken_as_resolved": "17%"}}}, "atoms_in_the_cell": {"Ga": 11, "In": 15, "O": 65, "Sn": 13}, "density_g_per_cm3": 6.452, "youngs_modulus_gpa": 121.136, "mean_coordination": 5.462, "mean_bond_length_angstrom": 2.07, "formation_energy_ev_per_atom": -1.836, "bulk_modulus_gpa": 117.431, "shear_modulus_gpa": 45.606, "failures": [], "structure_from_the_learned_potential": {"cubic_cell_side_angstrom": 10.948, "positions_angstrom": {"Ga": [[6.266, 2.4, 2.558], [6.579, 10.51, 4.171], [1.431, 4.112, 10.359], [2.077, 7.288, 9.963], [1.283, 7.936, 4.061], [8.558, 4.486, 2.529], [10.353, 7.728, 7.248], [0.674, 1.519, 1.421], [2.424, 10.553, 10.385], [6.921, 2.574, 5.566], [4.681, 10.181, 7.919]], "In": [[9.515, 5.877, 5.023], [0.33, 5.62, 2.15], [7.529, 0.927, 8.391], [7.399, 8.216, 7.718], [2.371, 1.779, 8.083], [4.808, 6.545, 9.006], [6.884, 4.711, 7.744], [6.33, 4.549, 0.04], [9.118, 1.42, 3.583], [4.176, 0.873, 5.286], [2.947, 10.513, 2.694], [9.61, 6.04, 10.113], [5.247, 1.558, 10.323], [4.458, 7.588, 5.719], [3.671, 6.429, 2.044]], "O": [[3.243, 10.852, 6.994], [9.571, 1.429, 8.9], [5.999, 6.595, 7.167], [10.138, 4.501, 3.507], [2.845, 6.848, 8.313], [1.938, 6.37, 3.211], [1.62, 8.876, 2.469], [6.167, 8.033, 9.51], [6.532, 10.789, 10.632], [2.517, 1.529, 1.843], [8.471, 10.078, 8.004], [7.333, 3.576, 1.57], [3.827, 10.175, 0.854], [6.249, 0.871, 5.558], [7.01, 0.618, 2.541], [7.278, 2.484, 10.023], [4.741, 2.344, 3.7], [10.413, 7.314, 3.772], [5.828, 3.998, 5.918], [7.641, 2.899, 3.901], [7.669, 5.409, 9.643], [3.26, 1.332, 9.944], [8.77, 4.936, 6.652], [0.116, 1.737, 3.15], [2.526, 8.483, 5.408], [9.591, 4.556, 0.83], [2.222, 3.512, 3.999], [0.873, 1.085, 6.666], [5.581, 9.123, 6.731], [0.409, 2.69, 0.025], [10.439, 7.113, 0.914], [0.745, 3.784, 6.529], [5.498, 0.844, 8.307], [9.523, 9.766, 10.679], [5.005, 2.831, 1.039], [9.983, 3.999, 9.069], [7.915, 5.999, 3.4], [1.008, 10.8, 0.84], [9.912, 2.336, 5.418], [5.756, 6.227, 1.252], [0.338, 9.269, 7.561], [0.874, 5.845, 9.84], [7.775, 2.669, 7.221], [2.263, 3.829, 8.743], [2.224, 4.569, 1.08], [9.457, 9.682, 2.329], [4.806, 7.378, 3.652], [0.413, 6.436, 6.486], [9.284, 7.519, 8.689], [3.671, 7.211, 0.024], [8.919, 7.857, 6.023], [9.239, 1.334, 1.12], [3.362, 5.637, 6.021], [2.197, 0.465, 4.505], [3.858, 9.495, 9.389], [8.473, 10.791, 4.723], [4.715, 10.31, 3.906], [5.193, 4.526, 9.21], [6.728, 8.844, 1.363], [1.169, 0.278, 9.135], [0.206, 9.496, 4.795], [1.263, 8.827, 10.343], [7.248, 8.704, 4.031], [3.316, 2.562, 6.249], [4.358, 4.737, 3.107]], "Sn": [[0.993, 2.259, 4.979], [3.342, 3.223, 2.236], [10.31, 10.447, 8.929], [4.024, 4.039, 5.021], [9.281, 2.772, 10.579], [8.058, 10.523, 1.026], [1.526, 10.169, 6.12], [9.802, 3.248, 7.204], [1.843, 5.31, 7.351], [5.236, 9.093, 10.903], [0.069, 9.035, 1.08], [9.277, 9.006, 4.312], [6.585, 7.315, 2.732]]}}, "structure_relaxed_by_dft": {"cubic_cell_side_angstrom": 10.929, "positions_angstrom": {"Ga": [[6.251, 2.365, 2.526], [6.562, 10.459, 4.2], [1.41, 4.108, 10.324], [2.076, 7.29, 9.929], [1.289, 7.9, 4.061], [8.528, 4.412, 2.587], [10.348, 7.724, 7.242], [0.648, 1.516, 1.424], [2.42, 10.548, 10.371], [6.918, 2.593, 5.541], [4.675, 10.149, 7.896]], "In": [[9.536, 5.845, 5.038], [0.315, 5.585, 2.143], [7.501, 0.934, 8.348], [7.397, 8.205, 7.698], [2.379, 1.778, 8.068], [4.809, 6.534, 9.0], [6.871, 4.712, 7.722], [6.317, 4.533, 0.04], [9.081, 1.369, 3.595], [4.17, 0.886, 5.282], [2.93, 10.498, 2.693], [9.585, 6.037, 10.096], [5.227, 1.561, 10.296], [4.463, 7.583, 5.702], [3.643, 6.432, 2.044]], "O": [[3.229, 10.833, 6.986], [9.559, 1.46, 8.844], [5.984, 6.595, 7.147], [10.145, 4.461, 3.532], [2.852, 6.85, 8.281], [1.923, 6.322, 3.223], [1.65, 8.82, 2.451], [6.157, 8.046, 9.474], [6.516, 10.776, 10.624], [2.499, 1.536, 1.85], [8.453, 10.071, 7.991], [7.346, 3.522, 1.528], [3.841, 10.179, 0.865], [6.249, 0.884, 5.558], [7.019, 0.59, 2.554], [7.266, 2.475, 9.989], [4.733, 2.332, 3.684], [10.385, 7.284, 3.75], [5.838, 4.038, 5.864], [7.645, 2.903, 3.867], [7.641, 5.424, 9.627], [3.241, 1.354, 9.943], [8.779, 4.921, 6.67], [0.089, 1.729, 3.159], [2.535, 8.471, 5.4], [9.571, 4.555, 0.855], [2.213, 3.506, 4.001], [0.87, 1.1, 6.65], [5.601, 9.13, 6.686], [0.393, 2.689, 0.028], [10.434, 7.095, 0.903], [0.717, 3.798, 6.502], [5.469, 0.844, 8.292], [9.52, 9.764, 10.66], [4.986, 2.828, 1.031], [9.967, 4.012, 9.08], [7.892, 5.952, 3.424], [1.027, 10.77, 0.874], [9.85, 2.308, 5.433], [5.747, 6.199, 1.245], [0.347, 9.277, 7.537], [0.866, 5.848, 9.783], [7.734, 2.684, 7.215], [2.256, 3.828, 8.71], [2.21, 4.571, 1.069], [9.449, 9.659, 2.331], [4.795, 7.368, 3.632], [0.434, 6.451, 6.441], [9.278, 7.53, 8.689], [3.668, 7.207, 0.027], [8.905, 7.836, 6.021], [9.233, 1.316, 1.107], [3.35, 5.639, 6.0], [2.187, 0.48, 4.496], [3.843, 9.48, 9.377], [8.459, 10.736, 4.757], [4.7, 10.283, 3.916], [5.175, 4.507, 9.187], [6.745, 8.796, 1.345], [1.149, 0.316, 9.139], [0.211, 9.473, 4.77], [1.255, 8.829, 10.311], [7.236, 8.657, 4.021], [3.35, 2.581, 6.266], [4.347, 4.738, 3.096]], "Sn": [[0.954, 2.276, 4.966], [3.326, 3.227, 2.229], [10.289, 10.447, 8.902], [4.017, 4.045, 5.009], [9.246, 2.781, 10.58], [8.05, 10.484, 1.019], [1.525, 10.16, 6.093], [9.78, 3.213, 7.23], [1.84, 5.31, 7.328], [5.232, 9.079, 10.891], [0.082, 9.008, 1.081], [9.261, 8.963, 4.304], [6.58, 7.269, 2.726]]}}, "run_times": ["melt and quench on the learned potential PET-MAD-S 1.6 (with VASP's single points, to correct its pressure), 6 runs (101 to 104 atoms): 3,207 to 5,154 s each on 16 vCPUs (AMD EPYC, Intel Xeon).", "r²SCAN+rVV10 relaxation in VASP, 6 runs (101 to 104 atoms): 2,075 to 8,578 s each on 16 vCPUs (AMD EPYC, Intel Xeon).", "r²SCAN response to a field in VASP, 4 runs (101 atoms): 1,590 to 5,635 s each on 16 vCPUs (AMD EPYC).", "r²SCAN+rVV10 force constants in VASP, 4 runs (101 atoms): 1,090 to 3,142 s each on 16 vCPUs (AMD EPYC).", "r²SCAN+rVV10 elastic constants in VASP, 6 runs (101 to 104 atoms): 1,763 to 3,542 s each on 16 vCPUs (AMD EPYC).", "HSE06 levels in VASP, 4 runs (101 atoms): 236 to 687 s each on 16 vCPUs (AMD EPYC).", "r²SCAN optical spectrum in VASP, 4 runs (101 atoms): 1,178 to 2,425 s each on 16 vCPUs (AMD EPYC, Intel Xeon)."]}